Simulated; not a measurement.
{"formula": "C6H8Mn3O10P2", "space_group": "P2_1/c", "property": "refractive index and optical absorption", "method": {"name": "r²SCAN+rVV10 by independent particles, moved to HSE06's gap, without excitons, local fields, phonons or spin–orbit coupling", "program": "dft", "known_error": "We have no test on magnets, and in our tests on 54 other crystals with direct gaps over 1.2 eV, it missed the refractive index measured below the gap by 3% on average."}, "notes": ["In a magnet one shift for all transitions is crude, and those within an ion's own shell, which colour many such crystals, are missing.", "The onsets share the error of HSE06's gap. We have no test on such salts of divalent manganese, and in our tests on ten ionic halides without moments, to which it gave 4 to 6 eV, HSE06 was 1.1 to 2.6 eV narrower than the measured band gap.", "The remaining notes are on the crystal's structure and ground state.", "Without a U, the gap in r²SCAN+rVV10 of a compound with moments on an open d shell can be several times too narrow.", "r²SCAN+rVV10 can choose the wrong magnetic order, or give one to a crystal that really has none."], "caution": "The crystal's structure or ground state is in some doubt; see the notes after the results.", "values": {"refractive_index_at_long_wavelengths": 1.58, "electronic_permittivity": 2.5, "refractive_index_at_589_nm": 1.6, "refractive_index_at_589_nm_by_polarisation": {"along c": 1.55, "perpendicular to the bc plane": 1.6, "along b": 1.64}, "birefringence_at_long_wavelengths": 0.079, "birefringence_at_589_nm": 0.083, "abbe_number": 59, "onset_of_direct_absorption_at_1_per_μm_eV": 5.08, "onset_above_band_gap_eV": 0.58, "onset_of_direct_absorption_at_10_per_μm_eV": 7.01, "direct_absorption_at_589_nm_per_μm": 0, "efficiency_of_an_ideal_solar_cell_0.5_μm_thick_by_direct_absorption_percent": 0.0}, "structure": {"cell": {"a": 8.133, "b": 9.31, "c": 9.141, "beta": 104.23}, "sites": [["Mn", "2a", 0, 0, 0], ["Mn", "4e", 0.0732, 0.1345, 0.6126], ["H", "4e", 0.3623, 0.7129, 0.6476], ["H", "4e", 0.3675, 0.6523, 0.8298], ["H", "4e", 0.421, 0.5903, 0.4274], ["H", "4e", 0.4356, 0.5352, 0.2493], ["C", "4e", 0.3412, 0.7464, 0.7561], ["C", "4e", 0.3577, 0.1612, 0.1327], ["C", "4e", 0.4541, 0.6282, 0.3247], ["P", "4e", 0.1207, 0.7132, 0.2301], ["O", "4e", 0.0128, 0.6512, 0.6813], ["O", "4e", 0.0719, 0.5924, 0.1113], ["O", "4e", 0.0879, 0.6724, 0.3829], ["O", "4e", 0.26, 0.0575, 0.0909], ["O", "4e", 0.3113, 0.2089, 0.6412]], "relaxed_in": "r²SCAN+rVV10", "starting_structure": "a measured one from the Crystallography Open Database"}, "ground_state": {"method": "r²SCAN+rVV10", "program": "dft", "energy_above_hull_meV_per_atom": 125, "magnetic_order": "ferrimagnetic", "kind_of_order_is_decided_in_this_method": false}, "notes_on_the_results": {"notes": ["Every transition is moved up by 1.87 eV, which makes the least direct gap 4.70 eV, as in HSE06. The band gap in HSE06 is 4.50 eV, and without a phonon or the flip of a spin nothing is absorbed between the two.", "The transition across r²SCAN+rVV10's least direct gap, at Γ, is forbidden or nearly so: its Kane energy 2|p|²/m is under 0.01 eV. No transition at that point up to 3.0 eV higher has a mean Kane energy of 1 eV.", "Direct absorption that is under 1 per μm, but can still matter in a thick piece, begins at the least direct gap of 4.70 eV.", "Some polarisation reaches 1 per μm at 4.74 eV, and each has done so by 5.54 eV. But they don't all reach it at once until 5.87 eV.", "Up to 12 eV, the mean ε₂, smoothed by 0.1 eV, has a peak of 2.2 at 9.5 eV.", "The remaining notes are on the crystal's structure and ground state.", "The magnetic order is undecided, since the lowest states are too close to rank with confidence.", "The gap depends on the order: in r²SCAN+rVV10 and on the same k-points, another state, with opposed spins and no net moment, has a gap that is 0.10 eV wider."]}, "run_times": {"this_property": ["HSE06 single point with band energies (58 atoms, 12 k-points, bands at 7 k-points, spin-polarised): 68 s on 32 vCPUs (AMD EPYC).", "r²SCAN+rVV10 single point with independent-particle optics (58 atoms, 72 k-points, 36-point k-mesh for the optics, 335 bands, k·p interpolation between the k-points, spin-polarised): 2.5 min on 16 vCPUs (AMD EPYC).", "r²SCAN+rVV10 single point with independent-particle optics (58 atoms, 72 k-points, 1 k-point for the optics, 115 empty bands, spin-polarised): 3.0 min on 16 vCPUs (AMD EPYC).", "Together these used 2.1 vCPU-hours."]}}